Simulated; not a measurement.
{"formula": "Ag2ZnSnS4", "space_group": "I-42m", "property": "point defect", "of": {"defect": "Sn vacancy"}, "method": {"name": "HSE06 supercell at one k-point, with the atoms held where r²SCAN left them after a search in PBEsol, and corrected for its size", "program": "VASP 6.6.1, with our DFT code for the band gap and the permittivities, and pydefect 0.10.1 for the correction", "known_error": "This sort of defect wasn't checked systematically, but donors' levels deeper than 0.1 eV were 0.3 eV from measured ones on average, and anion vacancies' 0.5 eV."}, "notes": ["Charges from +4 to −4 were calculated, in a supercell of 48 atoms whose images lie 10.6 Å apart. There, at one mean-value k-point, away from Γ, VASP relaxed 56 defect structures with PBEsol, and then, with r²SCAN, the best at each charge that the defect held. A relaxation stops, often at its first step in the second functional, once it is predicted to gain under 4 meV more in the first or 8 meV in the second, and that gain is counted. One that runs out of steps may have up to 50 meV left. The size correction (after Kumagai and Oba) uses a static permittivity of 8.8 to 10.3 by axis.", "At a charge of −2 or above, the vacancy's holes can bond the anions around it in many ways. So further starting structures brought those anions together, or moved one towards the empty site. The most promising new structures, if any, were also relaxed in r²SCAN, and count where it finds them clearly lower. A still lower one isn't ruled out.", "The remaining notes are on the crystal's structure and ground state.", "A real form can lie above another if it is made at high pressure or temperature. DFT can also misrank two forms, as r²SCAN puts rutile above anatase, and hcp Co above bcc.", "r²SCAN puts Cu's and Ag's filled d levels too high, so such a compound's gap is typically 0.6 to 1.1 eV too narrow, and can close."], "caution": "Some of these results are doubtful; see the notes after them.", "values": {"host_band_gap_eV": 1.34, "stable_charges": [2, -1, -2], "further_charges_may_be_stable": true, "transition_levels": [{"charges": "+2/-1", "above_valence_band_eV": null, "below_conduction_band_eV": null}, {"charges": "-1/-2", "above_valence_band_eV": 0.92, "below_conduction_band_eV": 0.42}]}, "structure": {"cell": {"a": 5.482, "c": 12.202}, "sites": [["Ag", "4d", 0, 0.5, 0.25], ["Zn", "2a", 0, 0, 0], ["Sn", "2b", 0, 0, 0.5], ["S", "8i", 0.2442, 0.2442, 0.1145]], "relaxed_in": "r²SCAN", "starting_structure": "a calculated one from the Materials Project"}, "ground_state": {"method": "r²SCAN", "program": "our DFT code", "energy_above_hull_meV_per_atom": 20, "magnetic_order": "none"}, "notes_on_the_results": {"notes": ["VASP then ran HSE06 on five of the defect's structures and on the perfect cell, with the atoms held. Those are the states that were stable in r²SCAN or might become so, and the hybrid hasn't tested any other charge. The valence-band top is the perfect cell's highest level, moved by r²SCAN's step from its k-point to the true top, and the gap of 1.3 eV is HSE06's by our DFT code. These values leave out spin–orbit coupling, which narrows the ground state's gap by 0.02 eV.", "A hybrid can put a charge's structures and spins in another order than r²SCAN does, and tends to favour bonds between anions. So any other one that r²SCAN had relaxed was to be repeated too, if by r²SCAN's differences of energy it would come within 0.2 eV of being stable in HSE06, within 0.5 eV at a charge that HSE06 hadn't yet run, or within 0.8 eV where it has more such bonds than r²SCAN's choice. That added one run, at a charge of 0. For the charge of 0, a state with one more such bond lies 0.14 eV below the first one that HSE06 ran, and takes its place. r²SCAN had put it 0.19 eV above its own choice.", "As the Fermi level rises through the gap, the defect's charge goes from +2 to −1, then −2. (−1/−2) lies 0.92 eV above the valence-band top and 0.42 eV below the conduction-band bottom.", "At a charge of −2, one Ag atom nearby moves 4.2 Å, into the empty site, and then has 4 S at 2.38 to 2.90 Å, and two S have formed a bond of 2.11 Å. At a charge of −1, with one unpaired electron and 39% of the atoms' spin on one S and one Ag, one Ag atom nearby moves 4.5 Å, into the empty site, and then has 3 S at 2.37 to 2.58 Å, and two S have formed a bond of 2.11 Å. At a charge of +2, one S atom nearby moves 2.1 Å, into the empty site, and then has 2 S at 1.98 to 2.12 Å, while one other S atom moves 2.1 Å towards the site, and 4 atoms have between them formed 3 S–S bonds of 1.98 to 2.12 Å.", "At a charge of −2 and −1 it has in effect become Ag on Sn's site beside a vacancy of Ag. No barrier to that change was calculated, so a plain vacancy may persist, with other levels. Only the nearest neighbours are listed, so longer bonds may be left out.", "The study in r²SCAN has these doubts, which the hybrid hasn't tested. With the Fermi level at the conduction-band bottom, Zn on Sn's site and a distant vacancy of Zn together may cost less, so there this vacancy may turn into such a pair.", "Separate calculations, on this crystal or similar ones, suggest that, at a charge of +4, 0, −1, −2, −3 or −4, the vacancy may have a lower structure than this search found. So the values that this is estimated to change most aren't given, and others may be off by some tenths of an eV. The other values and notes are for the structures that were found, which may persist behind a barrier that wasn't calculated.", "The remaining notes are on the crystal's structure and ground state.", "The crystal lies 20 meV per atom above another structure of this formula, one from Alexandria in space group I-4."]}, "run_times": {"this_property": ["Our DFT code, HSE06 single point with band energies (8 atoms, 75 k-points, bands at 1 k-point): 33 s on 16 vCPUs (AMD EPYC).", "Our DFT code, r²SCAN single point with band energies (8 atoms, 147 k-points, bands at 4 k-points): 6 s on 4 vCPUs (AMD EPYC).", "Our DFT code, r²SCAN DFPT Γ-point phonons, permittivity and Born charges with their ground state (8 atoms, 200 k-points, 600-point k-mesh for the density and further k-points of its own for the field's response): 5.3 min on 4 vCPUs (Intel Xeon 6975P-C).", "pydefect, finite-size charge corrections, 69 runs: 2 to 4 s each on 4 vCPUs, summing to 3.0 min.", "Its runs, timed or not, include those on the perfect crystal, and the semilocal search for the defect's structures."]}}